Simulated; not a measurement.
{"formula": "Ba6Lu2W3O18", "space_group": "R-3m", "property": "Bader charges", "method": {"name": "r²SCAN, with Bader's analysis of the density", "program": "our DFT code", "known_error": "In our tests on over 100 crystals, our DFT code's and VASP's mean charges of an element differed by 0.01 e in the median, and by about 0.3 e at most, in perchlorates, where our DFT code's match a calculation with all the electrons."}, "notes": ["Sites are numbered by element in the order of the structure's list, and are given only where an element's atoms differ by 0.05 e or more.", "A Bader charge is not an oxidation state: in a salt it's usually smaller, and in an alloy it also counts how the atoms share the space.", "Our own script averages the atoms' charges, and gives any maximum of the density on a bond between two like atoms of a non-metal or metalloid to those atoms.", "The values leave out spin–orbit coupling.", "The remaining notes are on the crystal's structure and ground state.", "In a wide-gap oxide of Ti, V, Nb, Ta, Mo or W, the gap in r²SCAN is typically 0 to 15% below the measured edge of absorption, by our tests.", "With spin–orbit coupling a gap in r²SCAN is usually too narrow, so it needn't be nearer the real one than the gap without."], "structure": {"cell": {"a": 5.856, "c": 42.671}, "sites": [["Ba", "6c", 0, 0, 0.0876], ["Ba", "6c", 0, 0, 0.1875], ["Ba", "6c", 0, 0, 0.3636], ["Lu", "6c", 0, 0, 0.2753], ["W", "3a", 0, 0, 0], ["W", "6c", 0, 0, 0.4486], ["O", "18h", 0.155, 0.845, 0.418], ["O", "18h", 0.1559, 0.8441, 0.9742], ["O", "18h", 0.1582, 0.8418, 0.5304]], "relaxed_in": "r²SCAN", "starting_structure": "a calculated one from the Materials Project"}, "values": {"mean_charges_e": {"Ba": 1.61, "Lu": 2.18, "W": 3.11, "O": -1.3}, "charges_of_unlike_sites_e": {"O1": -1.37, "O2": -1.31, "O3": -1.2}, "mean_basin_volumes_Å3": {"Ba": 22.2, "Lu": 11.4, "W": 8.6, "O": 13.4}}, "ground_state": {"method": "r²SCAN", "program": "our DFT code", "energy_above_hull_meV_per_atom": 0, "magnetic_order": "none"}, "run_times": {"this_property": ["Our DFT code, r²SCAN single point with Bader charges (29 atoms, 100 k-points): 16 s on 16 vCPUs (AMD EPYC)."]}}